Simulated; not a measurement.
{"formula": "Ta3CSb", "space_group": "Cmcm", "property": "optical response and colour of a metal", "method": {"name": "r²SCAN", "program": "dft", "known_error": "In our tests on 21 metals, its reflectance near 633 nm missed the measured one by 4 percentage points in the median, but by 19 to 28 in copper, TiN and AuAl₂, and in an earlier test by 38 in VN."}, "notes": ["The spectrum is that of independent particles, without local fields or spin–orbit coupling. The free electrons' damping isn't calculated, but taken as 0.1 eV. The transitions between bands are smeared by 0.1 eV, and their lifetimes, which would smooth peaks and dips, are left out.", "A reflectance is a flat surface's at normal incidence, and the colour is that of its mirror reflection in daylight. They and ε are means over polarisations. The film is free-standing and has that mean ε, and the sunlight is AM1.5G. The sphere is far smaller than the wavelength, and a value for a range is a mean over photon energy.", "The lowest plasmon is taken as the first energy at which ε₁ rises through zero with an ε₂ under 2, or under 5 if that zero is sharp. The strongest peak of energy loss can lie far higher. Over 8 eV ε₁ often grazes zero, so the plasmon can be many eV wide, and another zero could have counted. Its energy hasn't been tested against measurement."], "structure": {"cell": {"a": 3.38, "b": 11.515, "c": 8.327}, "sites": [["Ta", "4c", 0, 0.0368, 0.25], ["Ta", "8f", 0, 0.3811, 0.0523], ["C", "4a", 0, 0, 0], ["Sb", "4c", 0, 0.7374, 0.25]], "relaxed_in": "r²SCAN", "starting_structure": "a guess, made by putting other elements into a structure that a learned potential had relaxed, and scaling its cell"}, "values": {"unscreened_plasma_energy_of_free_electrons_eV": 3.81, "least_unscreened_plasma_energy_over_polarisations_eV": 3.16, "polarisation_of_plasmon_and_onset": "along a", "lowest_plasmon_eV": 20.52, "interband_onset_eV": null, "reflectance_percent": {"450 nm": 49, "550 nm": 50, "633 nm": 51, "650 nm": 51}, "permittivity_at_633_nm": {"ε1": 2.7, "ε2": 19}, "interband_ε2": {"0.5 eV": 66, "0.75 eV": 53, "1 eV": 41, "1.25 eV": 35, "1.5 eV": 25, "2 eV": 19, "3 eV": 16, "5 eV": 12}, "colour_CIELAB": {"L*": 76, "a*": 1, "b*": 1, "C*": 2}, "sunlight_absorbed_by_an_opaque_piece_percent": 43, "daylight_through_a_10_nm_film_percent": 25, "width_of_hyperbolic_range_eV": 0.0, "absorption_of_a_small_sphere_in_water_um2_per_um3": {"400 to 700 nm": 13, "700 to 1350 nm": 5.0}, "mean_interband_ε2_from_800_to_2500_nm": 43}, "ground_state": {"method": "r²SCAN", "program": "dft", "energy_above_hull_meV_per_atom": 192, "magnetic_order": "none"}, "notes_on_the_results": {"notes": ["The free electrons' plasma energy is 3.81 eV (4.2 along a, 3.2 along b and 4.0 along c). The plasmon is given for light polarised along a, where the crystal conducts best. That polarisation's ε₁ first rises through zero at 1.92 eV, but with an ε₂ of 16 that is too damped to count as a plasmon. The lowest zero that is sharp, or has little loss, is the plasmon at 20.52 eV.", "For light polarised along a, the ε₂ of the transitions between bands is already over 1 at 0.3 eV, the lowest energy that is looked at, so no onset is given. A clear window, in which it stays under 1 just above the plasmon, is looked for only where the plasmon lies under 5 eV.", "At 633 nm, depending on the polarisation, it reflects 49% along a, 50% along b and 52% along c, a contrast of 3 points.", "The absorption of a small sphere of it in water has no strong, clear peak between 0.5 and 5 eV, but rises to 39 μm² per μm³ by 5 eV. The sphere's plasmon needs ε₁ near −3.5 and a small ε₂.", "From 5.22 eV to 6.91 eV, ε₁ is negative for one polarisation and positive for another, and that is the widest of several such stretches. But to count as hyperbolic it has to be larger in size than ε₂ in both, and no such range is 0.05 eV wide. Within that stretch it comes nearest at 5.96 eV, where ε is 1.2 + 8.7i along a, −1.4 + 9.9i along b and −0.31 + 11i along c."]}, "run_times": {"this_property": ["r²SCAN single point with independent-particle optics (10 atoms, 432 k-points, 216-point k-mesh for the optics, 139 bands, k·p interpolation between the k-points): 1.7 min on 4 vCPUs (Intel Xeon)."]}}